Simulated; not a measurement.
{"series": "Ions by the loss of NMe2 from InMe₃₋ₙ(NMe2)ₙ, in the gas", "what_changes": "the number of Me ligands that NMe2 replaces, n", "about": "These values are gathered from the members' own records, and the series may have further members that aren't given here. A pair of members is compared in the methods that have both. The methods disagree on it if two put it in opposite orders, each by more than any stated margin, and it's otherwise too close to tell if one is within that margin. Signs are counted likewise. A percentage is null where the mean size is within the margin. Agreement between methods doesn't show that they're right.", "quantities": [{"quantity": "the threshold at 0 K of dissociative attachment, with the electron on what is lost, in eV", "methods_and_checks": ["A threshold is the least energy that an electron has to bring for the parts at rest, with no barrier or resonance calculated, and a negative one means that the step gives out energy. Single points in PySCF, in a triple-zeta basis with diffuse functions (quadruple zeta for CCSD(T)), on ωB97X-D3(BJ) structures, with a shared spin–orbit shift and, unless the value is vertical, zero-point energy. A member may never have been made. Each ion has the lowest form that any start reached. Other isomers weren't searched for, and may lie lower. Thresholds of attachment aren't checked against measurements."], "members": [{"member": "e⁻ + InMe2(NMe2) → InMe2 + NMe2⁻", "ωB97M-V": 2.22, "PBE0-D3(BJ)": 2.14, "r²SCAN-D4": 2.03, "B2GP-PLYP-D3(BJ)": 2.26, "CCSD(T)": 2.29}, {"member": "e⁻ + InMe(NMe2)2 → InMe(NMe2) + NMe2⁻", "ωB97M-V": 2.03, "PBE0-D3(BJ)": 1.92, "r²SCAN-D4": 1.76, "B2GP-PLYP-D3(BJ)": 2.03}, {"member": "e⁻ + In(NMe2)3 → In(NMe2)2 + NMe2⁻", "ωB97M-V": 1.9, "PBE0-D3(BJ)": 1.74, "r²SCAN-D4": 1.49, "B2GP-PLYP-D3(BJ)": 1.88}], "agreement": {"margin": 0.05, "all methods": {"on_each_member's_sign": {"agree": 3, "disagree": 0}, "on_each_pair's_order": {"agree": 3, "disagree": 0}}, "PBE0-D3(BJ) against ωB97M-V": {"on_each_member's_sign": {"agree": 3, "disagree": 0}, "on_each_pair's_order": {"agree": 3, "disagree": 0}, "mean_difference": -0.117, "mean_absolute_difference_as_percent_of_the_mean_size": 5.7, "mean_absolute_difference_in_changes_between_members_as_percent_of_their_mean_size": 25.0}, "r²SCAN-D4 against ωB97M-V": {"on_each_member's_sign": {"agree": 3, "disagree": 0}, "on_each_pair's_order": {"agree": 3, "disagree": 0}, "mean_difference": -0.29, "mean_absolute_difference_as_percent_of_the_mean_size": 14.1, "mean_absolute_difference_in_changes_between_members_as_percent_of_their_mean_size": 68.7}, "B2GP-PLYP-D3(BJ) against ωB97M-V": {"on_each_member's_sign": {"agree": 3, "disagree": 0}, "on_each_pair's_order": {"agree": 3, "disagree": 0}, "mean_difference": 0.00667, "mean_absolute_difference_as_percent_of_the_mean_size": 1.0, "mean_absolute_difference_in_changes_between_members_as_percent_of_their_mean_size": 18.7}}}, {"quantity": "the threshold at 0 K of dissociative ionisation, in eV", "methods_and_checks": ["A threshold is the least energy that an electron has to bring for the parts at rest, with no barrier or resonance calculated, and a negative one means that the step gives out energy. Single points in PySCF, in a triple-zeta basis with diffuse functions (quadruple zeta for CCSD(T)), on ωB97X-D3(BJ) structures, with a shared spin–orbit shift and, unless the value is vertical, zero-point energy. A member may never have been made. Each ion has the lowest form that any start reached. Other isomers weren't searched for, and may lie lower. The check that follows covers only the members that are marked as within it. On 16 measured thresholds of dissociative ionisation (of halomethanes, three hydrides and three carbonyls), ωB97M-V is off by a mean of 0.25 eV (2.1%), which passes the limit of 3% that was set beforehand, as do its trends."], "members": [{"member": "e⁻ + InMe2(NMe2) → InMe2⁺ + NMe2 + 2 e⁻", "ωB97M-V": 8.51, "PBE0-D3(BJ)": 8.35, "r²SCAN-D4": 8.32, "B2GP-PLYP-D3(BJ)": 8.51, "CCSD(T)": 8.65}, {"member": "e⁻ + InMe(NMe2)2 → InMe(NMe2)⁺ + NMe2 + 2 e⁻", "ωB97M-V": 8.6, "PBE0-D3(BJ)": 8.42, "r²SCAN-D4": 8.35, "B2GP-PLYP-D3(BJ)": 8.56}, {"member": "e⁻ + In(NMe2)3 → In(NMe2)2⁺ + NMe2 + 2 e⁻", "note": "The methods disagree on the spin of In(NMe2)2⁺: the triplet is lower in r²SCAN-D4, by up to 0.07 eV. The relaxed In(NMe2)2⁺ is taken as the singlet in every method.", "ωB97M-V": 8.74, "PBE0-D3(BJ)": 8.54, "r²SCAN-D4": 8.44, "B2GP-PLYP-D3(BJ)": 8.67}], "agreement": {"margin": 0.05, "all methods": {"on_each_member's_sign": {"agree": 3, "disagree": 0}, "on_each_pair's_order": {"agree": 2, "disagree": 0, "too_close_to_tell": 1}}, "PBE0-D3(BJ) against ωB97M-V": {"on_each_member's_sign": {"agree": 3, "disagree": 0}, "on_each_pair's_order": {"agree": 3, "disagree": 0}, "mean_difference": -0.18, "mean_absolute_difference_as_percent_of_the_mean_size": 2.1, "mean_absolute_difference_in_changes_between_members_as_percent_of_their_mean_size": 17.4}, "r²SCAN-D4 against ωB97M-V": {"on_each_member's_sign": {"agree": 3, "disagree": 0}, "on_each_pair's_order": {"agree": 2, "disagree": 0, "too_close_to_tell": 1}, "mean_difference": -0.247, "mean_absolute_difference_as_percent_of_the_mean_size": 2.9, "mean_absolute_difference_in_changes_between_members_as_percent_of_their_mean_size": 47.8}, "B2GP-PLYP-D3(BJ) against ωB97M-V": {"on_each_member's_sign": {"agree": 3, "disagree": 0}, "on_each_pair's_order": {"agree": 2, "disagree": 0, "too_close_to_tell": 1}, "mean_difference": -0.0367, "mean_absolute_difference_as_percent_of_the_mean_size": 0.4, "mean_absolute_difference_in_changes_between_members_as_percent_of_their_mean_size": 30.4}}}, {"quantity": "the threshold at 0 K of dissociative attachment, with the electron on what remains, in eV", "methods_and_checks": ["A threshold is the least energy that an electron has to bring for the parts at rest, with no barrier or resonance calculated, and a negative one means that the step gives out energy. Single points in PySCF, in a triple-zeta basis with diffuse functions (quadruple zeta for CCSD(T)), on ωB97X-D3(BJ) structures, with a shared spin–orbit shift and, unless the value is vertical, zero-point energy. A member may never have been made. Each ion has the lowest form that any start reached. Other isomers weren't searched for, and may lie lower. Thresholds of attachment aren't checked against measurements."], "members": [{"member": "e⁻ + InMe2(NMe2) → InMe2⁻ + NMe2", "ωB97M-V": 1.46, "PBE0-D3(BJ)": 1.38, "r²SCAN-D4": 1.26, "B2GP-PLYP-D3(BJ)": 1.49, "CCSD(T)": 1.48}, {"member": "e⁻ + InMe(NMe2)2 → InMe(NMe2)⁻ + NMe2", "ωB97M-V": 0.88, "PBE0-D3(BJ)": 0.78, "r²SCAN-D4": 0.61, "B2GP-PLYP-D3(BJ)": 0.9}, {"member": "e⁻ + In(NMe2)3 → In(NMe2)2⁻ + NMe2", "ωB97M-V": 0.32, "PBE0-D3(BJ)": 0.21, "r²SCAN-D4": 0.0, "B2GP-PLYP-D3(BJ)": 0.34}], "agreement": {"margin": 0.05, "all methods": {"on_each_member's_sign": {"agree": 2, "disagree": 0, "too_close_to_tell": 1}, "on_each_pair's_order": {"agree": 3, "disagree": 0}}, "PBE0-D3(BJ) against ωB97M-V": {"on_each_member's_sign": {"agree": 3, "disagree": 0}, "on_each_pair's_order": {"agree": 3, "disagree": 0}, "mean_difference": -0.0967, "mean_absolute_difference_as_percent_of_the_mean_size": 10.9, "mean_absolute_difference_in_changes_between_members_as_percent_of_their_mean_size": 2.6}, "r²SCAN-D4 against ωB97M-V": {"on_each_member's_sign": {"agree": 2, "disagree": 0, "too_close_to_tell": 1}, "on_each_pair's_order": {"agree": 3, "disagree": 0}, "mean_difference": -0.263, "mean_absolute_difference_as_percent_of_the_mean_size": 29.7, "mean_absolute_difference_in_changes_between_members_as_percent_of_their_mean_size": 10.5}, "B2GP-PLYP-D3(BJ) against ωB97M-V": {"on_each_member's_sign": {"agree": 3, "disagree": 0}, "on_each_pair's_order": {"agree": 3, "disagree": 0}, "mean_difference": 0.0233, "mean_absolute_difference_as_percent_of_the_mean_size": 2.6, "mean_absolute_difference_in_changes_between_members_as_percent_of_their_mean_size": 0.9}}}]}